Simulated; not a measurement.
{"formula": "Cs", "space_group": "Im-3m", "property": "the thermal expansion, the Grüneisen parameter, and the volume and bulk modulus when warm", "method": {"name": "quasi-harmonic phonons, starting from the crystal as relaxed in r²SCAN", "program": "The DFT code; the learned potential PET-OMAD; the learned potential PET-MAD; the learned potential PET-OMat", "settings": {"functional": "PBEsol", "axes": false}, "run_in": "PBEsol", "by_quantity": ["bulk modulus: PBEsol, Reuss's bound at 300 K, on the crystal relaxed again in that", "Grüneisen parameter, linear thermal expansion: PBEsol, quasi-harmonic to first order, at 300 K, on the crystal relaxed again in that; relaxed again to a volume 12% smaller than its ground state's", "heat capacity: PBEsol, quasi-harmonic to first order, at constant pressure, with the electrons' part, if any, at 300 K, on the crystal relaxed again in that; relaxed again to a volume 12% smaller than its ground state's"], "in_general": "Phonons at a few wavevectors are calculated with the crystal pulled and pushed, after relaxing it in the chosen functional. Grüneisen's relation gives the expansion, at the volume of 0 K. Further anharmonicity and magnetic disorder are left out. For 50 simple crystals at 300 K, PBEsol and r²SCAN were typically 5–10% off measurement, and one time in ten a quarter off (Adachi, 2009; Corruccini and Gniewek, 1961; others). The DFT code gives the forces and stresses. Our own scripts take the compliance and the phonons by finite differences, and sum over the modes. Learned potentials, on structures that they relaxed, usually guide the choice of wavevectors and swelling.", "caveats": ["Learned potentials only chose its wavevectors and screened its stability.", "This first-order formula was chosen here over the full quasi-harmonic one because it matched measured expansions better, and this crystal may have been among those compared."]}, "caution": "Some of these results are doubtful; see the notes after them.", "structure": {"cell": {"a": 6.276}, "sites": [["Cs", "2a", 0, 0, 0]], "relaxed_in": "r²SCAN", "starting_structure": "a measured one from the Crystallography Open Database"}, "values": {"mean_linear_thermal_expansion_at_300_K_by_PBEsol_in_10⁻⁶/K": "76.0 (relaxed again to a volume 12% smaller than its ground state's)", "mean_linear_thermal_expansion_from_300_to_1000_K_by_PBEsol_in_10⁻⁶/K": null, "mean_Grüneisen_parameter_at_300_K_by_PBEsol": "1.17 (relaxed again to a volume 12% smaller than its ground state's)", "thermal_pressure_coefficient_at_300_K_by_PBEsol_in_MPa/K": "0.46 (relaxed again to a volume 12% smaller than its ground state's)", "Reuss_bulk_modulus_at_300_K_by_PBEsol_in_GPa": "1.7 (and 2.1 at 0 K without vibrations)", "heat_capacity_at_constant_pressure_at_300_K_by_PBEsol_in_J/(K·mol_of_atoms)": "27.9 (relaxed again to a volume 12% smaller than its ground state's)", "volume_at_300_K_with_vibrations_by_PBEsol_in_Å³_per_atom": "115.97 (and 108.29 without them)", "mean_linear_thermal_expansion_at_300_K_in_the_full_quasi-harmonic_approximation_by_PBEsol_in_10⁻⁶/K": null, "share_of_the_positive_part_of_the_expansion_at_300_K_that_modes_with_a_negative_Grüneisen_parameter_cancel_by_PBEsol_in_%": 0}, "notes_on_the_results": {"notes": ["Thermal expansion, quasi-harmonic to first order, in the DFT code with PBEsol, after relaxing the crystal again in that method, to 108.29 Å³ per atom (12% less than in r²SCAN). The phonons are frozen waves at 15 special wavevectors, in supercells of up to 8 atoms, with the crystal pulled and pushed by up to 0.8%. The wavevectors were chosen by the learned potential PET-MAD, which gives −69.4 × 10⁻⁶/K for the mean coefficient, on a structure that the potential relaxed and DFT didn't. In our tests such a set typically missed a denser one's mean coefficient by 1%, and one time in ten by 4%.", "Structure in PBEsol: {\"group\": \"Im-3m\", \"cell\": {\"a\": 6.005}, \"sites\": [[\"Cs\", \"2a\", 0, 0, 0]]} Neighbours: Cs has 8 Cs at 5.20 Å [cube].", "At 300 K the mean linear coefficient is 76.0 × 10⁻⁶/K. The mean coefficient is 75.2 at 100 K and 75.8 at 200 K. By 400 K its mean length has changed by over 1.7%, beyond which this first-order theory isn't trusted. At face value, and if the crystal stays solid, it gives 76.0 at 400 K, 76.1 at 500 K, 76.1 at 700 K, 76.2 at 1000 K, 76.2 at 1300 K and an average of 76.1 from 300 to 1000 K, which isn't counted as a result. The modes and the stiffness are kept as at 0 K, so a real crystal's coefficient usually rises further when hot.", "At 300 K the coefficient is the mean Grüneisen parameter, 1.17, times the heat capacity, 0.39 J/(K cm³), over three times the bulk modulus, 2.0 GPa by Reuss's bound, all at the volume that zero-point motion gives at 0 K. The first two multiply to the thermal pressure coefficient, by which the pressure rises at fixed volume: 0.46 MPa/K. The full quasi-harmonic approximation, which lets the crystal soften as it swells, runs away by 300 K. Here the full approximation takes each frequency as a straight line in the strain. In our test on seven cubic crystals, a fifth to a third of its rise over the first-order value came from that simplification.", "The lowest third of the modes, at 13 cm⁻¹ on average, have a Grüneisen parameter of 1.21, and add 25.2 × 10⁻⁶/K to the mean coefficient. For the middle third (24 cm⁻¹) those are 1.10 and 22.9, and for the highest (33 cm⁻¹) 1.34 and 27.9. In our test, a finer set of wavevectors typically moved such a parameter by under 0.1, but by up to 0.4, and a frequency by up to 6%. No mode at these wavevectors has a negative Grüneisen parameter.", "Zero-point motion changes the static crystal's volume by +0.39%, and warming to 300 K by a further +6.68%, which makes 115.97 Å³ per atom. That takes the bulk modulus from the static crystal's 2.1 GPa to 1.7. The heat capacity at 300 K is 25.8 J/(K·mol of atoms) at constant volume, and 27.9 at constant pressure. Of each, 0.9 is the electrons'.", "The calculated modes' frequencies follow, in cm⁻¹ at the volume of 0 K, with each one's Grüneisen parameter under an even pressure in brackets. At q = (1/8, 1/8, 0), which stands for 3.1% of the zone: 3 (1.71), 9 (0.86), 13 (1.26). At q = (3/8, 3/8, 0), which stands for 3.1% of the zone: 7 (1.82), 21 (0.77), 34 (1.49). At q = (1/4, 1/8, 1/8), which stands for 6.2% of the zone: 8 (1.23), 13 (1.05), 22 (1.26). At q = (3/8, 1/4, 1/8), which stands for 12.5% of the zone: 10 (1.32), 20 (0.99), 30 (1.38). At q = (1/2, 3/8, 1/8), which stands for 12.5% of the zone: 11 (1.41), 24 (0.93), 36 (1.50). At q = (5/8, 3/8, 1/4), which stands for 6.2% of the zone: 15 (1.04), 29 (1.27), 34 (1.46). At q = (3/8, 1/8, 0), which stands for 6.2% of the zone: 13 (1.21), 18 (0.88), 25 (1.36). At q = (5/8, 3/8, 0), which stands for 3.1% of the zone: 14 (1.31), 25 (0.83), 37 (1.47). At q = (1/2, 1/8, 1/8), which stands for 6.2% of the zone: 17 (1.08), 24 (1.04), 31 (1.37). At q = (5/8, 1/4, 1/8), which stands for 12.5% of the zone: 17 (1.00), 28 (1.07), 35 (1.37). At q = (3/8, 3/8, 1/4), which stands for 6.2% of the zone: 16 (1.42), 22 (1.20), 33 (1.42). At q = (1/2, 3/8, 3/8), which stands for 6.2% of the zone: 20 (1.34), 27 (1.38), 32 (1.44). At q = (5/8, 1/8, 0), which stands for 6.2% of the zone: 24 (1.12), 27 (0.95), 32 (1.31). At q = (3/4, 1/8, 1/8), which stands for 6.2% of the zone: 25 (1.00), 32 (1.08), 34 (1.19). At q = (7/8, 1/8, 0), which stands for 3.1% of the zone: 31 (1.04), 33 (0.99), 34 (1.08). Here q is in the reciprocal axes of the conventional cell.", "In DFT the crystal is stable at the wavevectors that were calculated, near the volume that zero-point motion gives it. The electrons are smeared by 0.25 eV, which can hide an instability that comes from states near the Fermi level. The crystal is stable throughout the zone in the learned potential PET-MAD, on a structure that the potential relaxed and DFT didn't. But in the learned potentials PET-OMAD and PET-OMat, which relax the structure in place of DFT, the crystal gives way to a deformation that keeps its symmetry in PET-OMAD, and has an imaginary mode of 61i cm⁻¹ at rest or under a slight strain in PET-OMat. None of the distortions that DFT tried, frozen in with nothing relaxed, lowers its energy noticeably. If it has a very soft mode after all, DFT's wavevectors miss what that adds. Left out are defects, melting and other changes of phase, and any anharmonicity beyond the modes' shift with strain. In our test the first-order coefficient in plain PBEsol was 14 to 24% too low for five soft metals, of the alkalis and the heaviest p elements.", "In PBEsol the crystal relaxed again to a volume 12% smaller than its ground state's. So a difference from a value for the ground state's structure may be partly the structure's."], "on_the_method": {"caveats": ["The crystal is stable throughout the zone in the learned potential PET-MAD, on a structure that the potential relaxed and DFT didn't. But in the learned potentials PET-OMAD and PET-OMat, which relax the structure in place of DFT, the crystal gives way to a deformation that keeps its symmetry in PET-OMAD, and has an imaginary mode of 61i cm⁻¹ at rest or under a slight strain in PET-OMat.", "In PBEsol the crystal relaxed again to a volume 12% smaller than its ground state's. So a difference from a value for the ground state's structure may be partly the structure's.", "None of the distortions that DFT tried, frozen in with nothing relaxed, lowers its energy noticeably. If it has a very soft mode after all, DFT's wavevectors miss what that adds. Left out are defects, melting and other changes of phase, and any anharmonicity beyond the modes' shift with strain. In our test the first-order coefficient in plain PBEsol was 14 to 24% too low for five soft metals, of the alkalis and the heaviest p elements.", "The wavevectors were chosen by the learned potential PET-MAD, which gives −69.4 × 10⁻⁶/K for the mean coefficient, on a structure that the potential relaxed and DFT didn't. In our tests such a set typically missed a denser one's mean coefficient by 1%, and one time in ten by 4%.", "The full quasi-harmonic approximation, which lets the crystal soften as it swells, runs away by 300 K. Here the full approximation takes each frequency as a straight line in the strain. In our test on seven cubic crystals, a fifth to a third of its rise over the first-order value came from that simplification.", "For the middle third (24 cm⁻¹) those are 1.10 and 22.9, and for the highest (33 cm⁻¹) 1.34 and 27.9. In our test, a finer set of wavevectors typically moved such a parameter by under 0.1, but by up to 0.4, and a frequency by up to 6%."]}}, "run_times": {"this_calculation": ["PBEsol single point, 56 runs: from 3 s (1 atom, 5×5×5 k-mesh) to 80 s (8 atoms, 48 k-points) on 4 vCPUs, summing to 26 min.", "PBEsol relaxation, 2 runs (1 atom): 5 s (9×9×9 k-mesh, 6 steps) and 6 s (13×13×13 k-mesh, 4 steps) on 4 vCPUs (AMD EPYC).", "The learned potential PET-OMAD, relaxation and elastic constants (1 atom): 8 s on 4 vCPUs (AMD EPYC).", "The learned potential PET-MAD, relaxation, and quasi-harmonic phonons in supercells (1-atom unit cell): 13 s on 4 vCPUs (AMD EPYC).", "The learned potential PET-OMat, relaxation, and quasi-harmonic phonons in supercells (1-atom unit cell): 11 s on 4 vCPUs (AMD EPYC).", "The learned potential PET-MAD, search for soft phonons and shears in small supercells, with nothing relaxed (1-atom unit cell, 11 irreducible q-points): 13 s on 4 vCPUs (AMD EPYC).", "The learned potential PET-OMat, search for soft phonons and shears in small supercells, with nothing relaxed (1-atom unit cell, 11 irreducible q-points): 12 s on 4 vCPUs (AMD EPYC).", "Together these used 1.8 vCPU-hours."]}}